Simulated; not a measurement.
{"formula": "La2Ir3ZnAl4", "space_group": "P-4m2", "property": "electric field gradients and quadrupole couplings", "method": {"name": "r²SCAN", "program": "dft", "known_error": "These runs use's own PAW data, which differ from the ground state's."}, "notes": ["The gradients are for atoms at rest. Vzz is the tensor's principal value of largest size. A coupling is the size of eQVzz/h, for the isotope's tabulated quadrupole moment Q (Stone, IAEA, INDC(NDS)-0833, 2021). A site's number counts its element's sites in the structure's order.", "Spin–orbit coupling is left out, which can move the gradients at and beside Ir. In our tests it moved some heavy elements' by next to nothing, and Bi's in Bi₂Se₃ by over half.", "At La, Zn, Al1, Al2 and Al3, a coarser mesh of k-points may change the gradient by up to a quarter, or by 0.04 × 10²¹ V/m² where it is small."], "structure": {"cell": {"a": 4.225, "c": 10.699}, "sites": [["La", "2g", 0, 0.5, 0.252], ["Ir", "1a", 0, 0, 0], ["Ir", "2g", 0, 0.5, 0.6324], ["Zn", "1b", 0.5, 0.5, 0], ["Al", "1c", 0.5, 0.5, 0.5], ["Al", "1d", 0, 0, 0.5], ["Al", "2g", 0, 0.5, 0.8723]], "relaxed_in": "r²SCAN", "starting_structure": "a calculated one from the Alexandria database"}, "values": {"sites": {"La": {"Vzz_1e21_V_per_m2": 6.14, "asymmetry": 0.57, "isotope": "139La", "quadrupole_coupling_size_MHz": 30.6, "highest_NQR_line_MHz": 6.34}, "Ir1": {"Vzz_1e21_V_per_m2": -9.49, "asymmetry": 0.0, "Vzz_axis": "along c", "isotope": "191Ir", "quadrupole_coupling_size_MHz": 187, "highest_NQR_line_MHz": 93.6}, "Ir2": {"Vzz_1e21_V_per_m2": -15.9, "asymmetry": 0.12, "Vzz_axis": "along c (towards a neighbouring Al)", "isotope": "191Ir", "quadrupole_coupling_size_MHz": 314, "highest_NQR_line_MHz": 158}, "Zn": {"Vzz_1e21_V_per_m2": 0.79, "asymmetry": 0.0, "isotope": "67Zn", "quadrupole_coupling_size_MHz": 2.32, "highest_NQR_line_MHz": 0.697}, "Al1": {"Vzz_1e21_V_per_m2": -0.65, "asymmetry": 0.0, "isotope": "27Al", "quadrupole_coupling_size_MHz": 2.29, "highest_NQR_line_MHz": 0.687}, "Al2": {"Vzz_1e21_V_per_m2": -0.46, "asymmetry": 0.0, "isotope": "27Al", "quadrupole_coupling_size_MHz": 1.63, "highest_NQR_line_MHz": 0.488}, "Al3": {"Vzz_1e21_V_per_m2": 1.83, "asymmetry": 0.0, "isotope": "27Al", "quadrupole_coupling_size_MHz": 6.48, "highest_NQR_line_MHz": 1.94}}}, "ground_state": {"method": "r²SCAN", "program": "dft", "energy_above_hull_meV_per_atom": 69, "magnetic_order": "none"}, "notes_on_the_results": {"notes": ["By Löwdin's projections in the DFT code, Ir1's d orbitals hold 8.24 electrons, and dxy + dx²−y² − (dxz + dyz)/2 − dz² is −0.10, with z along the axis of Vzz; Ir2's d orbitals hold 8.24 electrons, and dxy + dx²−y² − (dxz + dyz)/2 − dz² is +0.01, with z along the axis of Vzz. These counts move charge from anions to cations, so they compare only between sites with like neighbours, and to about 0.03 electron. A positive imbalance makes Vzz more positive, but uneven p orbitals, which aren't counted, often outweigh it.", "The gradient at Ir1 and Ir2 is less sure than the known error says."]}, "run_times": {"this_property": ["r²SCAN single point with electric field gradients (10 atoms, 2,000 k-points): 83 s on 4 vCPUs (Intel Xeon).", "r²SCAN single point with electric field gradients on a coarser k-mesh as a check (10 atoms, 968 k-points): 44 s on 4 vCPUs (Intel Xeon).", "r²SCAN single point (10 atoms, 432 k-points): 28 s on 4 vCPUs (AMD EPYC).", "Together these used 10 vCPU-minutes."]}}